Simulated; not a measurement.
{"formula": "NbNi2Rh", "space_group": "Pmmn", "property": "Bader charges", "method": {"name": "r²SCAN, with Bader's analysis of the density", "program": "our DFT code", "known_error": "In our tests on over 100 crystals, our DFT code's and VASP's mean charges of an element differed by 0.01 e in the median, and by about 0.3 e at most, in perchlorates, where our DFT code's match a calculation with all the electrons."}, "notes": ["A Bader charge is not an oxidation state: in a salt it's usually smaller, and in an alloy it also counts how the atoms share the space.", "Our own script averages the atoms' charges, and gives any maximum of the density on a bond between two like atoms of a non-metal or metalloid to those atoms.", "Electrons between the atoms, as in an electride, count as an atom's unless the density has a maximum there."], "values": {"mean_charges_e": {"Nb": 1.36, "Ni": -0.31, "Rh": -0.75}, "mean_basin_volumes_Å3": {"Nb": 12.3, "Ni": 11.7, "Rh": 15.8}}, "structure": {"origin_choice": 2, "cell": {"a": 4.244, "b": 5.26, "c": 4.618}, "sites": [["Nb", "2a", 0.25, 0.25, 0.1638], ["Ni", "4e", 0.25, 0.0013, 0.6578], ["Rh", "2b", 0.25, 0.75, 0.1806]], "relaxed_in": "r²SCAN", "starting_structure": "a calculated one, made by putting other elements into a structure from the Materials Project or the Crystallography Open Database and relaxing it with the learned potential PET-OMat"}, "ground_state": {"method": "r²SCAN", "program": "our DFT code", "energy_above_hull_meV_per_atom": 4, "magnetic_order": "none"}, "run_times": {"this_property": ["Our DFT code, r²SCAN single point with Bader charges (8 atoms, 864 k-points): 39 s on 4 vCPUs (AMD EPYC)."]}}